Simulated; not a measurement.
{"formula": "FePd8Au3", "space_group": "P-1", "property": "relaxed structure and formation energy", "method": {"name": "r²SCAN", "program": "dft", "known_error": "On magnetic metals in our tests, it missed measured formation enthalpies by 0.08 eV per atom and volumes by 2% on average. Its competing phases and elements may have used any of our builds. Put on one zero, their energies agreed within 0.13 meV per atom in nine of ten, but about one magnetic run in fifty ended in another state."}, "notes": ["A learned potential took the relaxation's first steps, and DFT finished it. No distortion of lower symmetry was looked for, except any that an order of spins or orbitals brings, so the crystal may be unstable against one.", "The values with spin–orbit coupling rest on a further run, with no atom moved and the spins started along c. All the others leave it out.", "The hull is built from a list of measured and predicted phases of these elements, in the same method. Most of those were relaxed by a learned potential and then loosely by DFT, which in a few left the potential's cell as it was.", "In our tests the cohesive energies of 22 transition metals missed by 0.4 eV per atom on average, and a compound carries its elements' errors in proportion.", "The states at the Fermi level are averaged over about 0.1 eV.", "A label such as Pd1 counts that element's sites, in the structure's order.", "The formation energy is relative to ferromagnetic bcc Fe, fcc Pd (ferromagnetic in r²SCAN, unlike the real metal; the moments lower that metal by about 10 meV per Pd atom) and fcc Au.", "Our list of phases has no other structure of this formula, so none was compared.", "r²SCAN puts the magnetic metals Cr, Fe and Co too low in energy beside many of their compounds, so one that has been made can seem unstable, most of all where that element is among its competing phases. In our tests, the formation energies of CoSb, Co₂P, Zr₂Co, HfCo₂, FeGe, FeSi and Cr₃Si lay about 0.1 to 0.2 eV per atom above measured ones, but those of Pt's alloys with Cr or Fe (CrPt₃, FePt, FePt₃ and Fe₃Pt) lay about as far below.", "r²SCAN can give a metal moments that are too large, or that the real one lacks, and can choose the wrong order."], "values": {"formation_energy_eV_per_atom": -0.102, "energy_above_hull_meV_per_atom": 21, "cohesive_energy_eV_per_atom": 4.08, "band_gap_eV": 0.0, "states_at_fermi_level_per_eV_per_atom": 0.57, "unenhanced_sommerfeld_coefficient_mJ_per_K2_per_mol_of_atoms": 1.35, "density_g_per_cm3": 13.47, "volume_Å3_per_atom": 15.39, "magnetic_order": "ferromagnetic", "kind_of_order_is_decided_in_this_method": true, "net_moment_μB_per_formula_unit": 5.13, "formation_energy_with_spin_orbit_eV_per_atom": -0.109, "band_gap_with_spin_orbit_eV": 0.0, "states_at_fermi_level_with_spin_orbit_per_eV_per_atom": 0.58, "dimensions_of_bonding": 3, "is_polar": false, "nearest_neighbours_Å": {"Pd–Pd": 2.69, "Fe–Pd": 2.72, "Pd–Au": 2.75}, "neighbours": {"Fe": "10 Pd (2 at 2.72, 4 at 2.75 and 4 at 2.79 Å) and 2 Au at 2.76 Å [cuboctahedron]", "Pd1": "1 Fe at 2.72 Å, 4 Au at 2.76 to 2.83 Å and 7 Pd at 2.76 to 2.92 Å [cuboctahedron]", "Pd2 and Pd3": "7 Pd at 2.69 to 2.84 Å, 2 Fe at 2.75 to 2.79 Å and 3 Au at 2.75 to 2.84 Å [cuboctahedron]", "Pd4": "7 Pd at 2.78 to 2.86 Å and 5 Au (2 at 2.79, 2 at 2.80 and 1 at 2.82 Å) [cuboctahedron]", "Au1": "10 Pd at 2.79 to 2.84 Å and 2 Au at 2.85 Å [cuboctahedron]", "Au2": "10 Pd at 2.75 to 2.83 Å, 1 Fe at 2.76 Å and 1 Au at 2.85 Å [cuboctahedron]"}, "lowest_mixture_of_other_formulas": [{"formula": "PdAu", "space_group": "I4_1/amd", "share_of_atoms": 0.5, "formation_energy_eV_per_atom": -0.111, "structure_is_from": "our own calculations"}, {"formula": "FePd5", "space_group": "Cmmm", "share_of_atoms": 0.5, "formation_energy_eV_per_atom": -0.135, "structure_is_from": "Alexandria"}], "energy_above_that_mixture_meV_per_atom": 21}, "structure": {"cell": {"a": 4.824, "b": 4.837, "c": 8.362, "alpha": 90, "beta": 106.43, "gamma": 99}, "sites": [["Fe", "1a", 0, 0, 0], ["Pd", "2i", 0.0043, 0.0012, 0.6754], ["Pd", "2i", 0.0042, 0.4962, 0.8397], ["Pd", "2i", 0.4958, 0.7556, 0.0808], ["Pd", "2i", 0.4993, 0.7529, 0.4155], ["Au", "1g", 0, 0.5, 0.5], ["Au", "2i", 0.4909, 0.2503, 0.2457]], "relaxed_in": "r²SCAN", "before_relaxation": {"source": "a calculated one from the Alexandria database", "space_group": "P-1", "cell": {"a": 4.87, "b": 4.879, "c": 8.448, "alpha": 90.07, "beta": 106.4, "gamma": 99.22}, "sites": [["Fe", "1a", 0, 0, 0], ["Pd", "2i", 0.0042, 0.0014, 0.6749], ["Pd", "2i", 0.0038, 0.4964, 0.8399], ["Pd", "2i", 0.4971, 0.7558, 0.0809], ["Pd", "2i", 0.4998, 0.7532, 0.4156], ["Au", "1g", 0, 0.5, 0.5], ["Au", "2i", 0.4904, 0.2503, 0.2455]]}}, "run_times": {"relaxation_and_ground_state": ["The learned potential PET-OMat, first guess at the structure, which DFT may not use (12 atoms): 10 s on 4 vCPUs (AMD EPYC).", "r²SCAN single point (12 atoms, 60 k-points, spin-polarised): 23 s on 4 vCPUs (AMD EPYC).", "r²SCAN single point, 13 runs: from 13 s (12 atoms, 256 k-points, light settings) to 2.1 min (24 atoms, 280 k-points, spin-polarised) on 16 vCPUs, summing to 13 min.", "r²SCAN relaxation, 3 runs (spin-polarised): from 45 s (12 atoms, 224 k-points, 5 steps) to 2.7 min (24 atoms, 280 k-points, 4 steps) on 16 vCPUs (AMD EPYC), summing to 4.5 min.", "r²SCAN single point with band energies, 2 runs (12 atoms, 560 k-points, bands at 325 k-points, spin-polarised): 78 s to 1.7 min each on 16 vCPUs.", "r²SCAN single point with density of states (12 atoms, 108 k-points, 864-point k-mesh for the density of states, spin-polarised): 34 s on 16 vCPUs (AMD EPYC).", "r²SCAN+SOC single point with density of states (12 atoms, 108 k-points, 864-point k-mesh for the density of states): 2.4 min on 16 vCPUs (AMD EPYC).", "Together these used 6.4 vCPU-hours."]}}